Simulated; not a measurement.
{"formula": "Sr2Rh3AgBi4", "space_group": "P-4m2", "property": "electric field gradients and quadrupole couplings", "method": {"name": "r²SCAN+rVV10", "program": "dft", "known_error": "In our tests on 74 crystals, 83 quadrupole couplings of various elements lay typically 10% from the measured ones, and within 25% four times in five, though small ones can be far off."}, "notes": ["The gradients are for atoms at rest. Vzz is the tensor's principal value of largest size. A coupling is the size of eQVzz/h, for the isotope's tabulated quadrupole moment Q (Stone, IAEA, INDC(NDS)-0833, 2021, and for Bi arXiv:2503.19488). A site's number counts its element's sites in the structure's order. The gradients are calculated with harder PAW data than usual, which can change the gradients at elements other than Bi by about a tenth.", "Spin–orbit coupling is left out, which can move the gradients at and beside Bi. In our tests it moved some heavy elements' by next to nothing, and Bi's in Bi₂Se₃ by over half."], "caution": "Some of these results are doubtful; see the notes after them.", "values": {"sites": {"Sr": {"Vzz_1e21_V_per_m2": -1.15, "asymmetry": 0.38, "isotope": "87Sr", "quadrupole_coupling_size_MHz": 8.49, "highest_NQR_line_MHz": 1.4}, "Rh1": {"Vzz_1e21_V_per_m2": 1.06, "asymmetry": 0.0}, "Rh2": {"Vzz_1e21_V_per_m2": -1.66, "asymmetry": 0.08}, "Ag": {"Vzz_1e21_V_per_m2": 2.08, "asymmetry": 0.0}, "Bi1": {"Vzz_1e21_V_per_m2": -27.7, "asymmetry": 0.0, "Vzz_axis": "along c", "isotope": "209Bi", "quadrupole_coupling_size_MHz": 283, "highest_NQR_line_MHz": 47.1}, "Bi2": {"Vzz_1e21_V_per_m2": -29.0, "asymmetry": 0.0, "Vzz_axis": "along c", "isotope": "209Bi", "quadrupole_coupling_size_MHz": 296, "highest_NQR_line_MHz": 49.4}, "Bi3": {"Vzz_1e21_V_per_m2": -4.75, "asymmetry": 0.48, "Vzz_axis": "at right angles to c", "isotope": "209Bi", "quadrupole_coupling_size_MHz": 48.5, "highest_NQR_line_MHz": 7.93}}}, "structure": {"cell": {"a": 4.8, "c": 10.689}, "sites": [["Sr", "2g", 0, 0.5, 0.2466], ["Rh", "1a", 0, 0, 0], ["Rh", "2g", 0, 0.5, 0.6188], ["Ag", "1b", 0.5, 0.5, 0], ["Bi", "1c", 0.5, 0.5, 0.5], ["Bi", "1d", 0, 0, 0.5], ["Bi", "2g", 0, 0.5, 0.8665]], "relaxed_in": "r²SCAN+rVV10", "starting_structure": "a calculated one from the Alexandria database"}, "ground_state": {"method": "r²SCAN+rVV10", "program": "dft", "energy_above_hull_meV_per_atom": 81, "magnetic_order": "none"}, "notes_on_the_results": {"notes": ["By Löwdin's projections, Bi1's p orbital along the axis of Vzz holds 1.21 electrons, and the two across it 1.02 each on average; Bi2's p orbital along the axis of Vzz holds 1.21 electrons, and the two across it 1.02 each on average; Bi3's p orbital along the axis of Vzz holds 1.17 electrons, and the two across it 1.18 each on average. These counts move charge from anions to cations, so they compare only between sites with like neighbours, and to about 0.03 electron. In our tests an imbalance of under 0.2 electron followed the gradient poorly.", "At Sr, Rh1, Rh2 and Ag, a coarser mesh of k-points may change the gradient by up to a quarter, or by 0.04 × 10²¹ V/m² where it is small."]}, "run_times": {"this_property": ["r²SCAN+rVV10 single point with electric field gradients, 2 runs (10 atoms, 800 eV cutoff): 61 s (768 k-points) and 1.8 min (1,620 k-points) on 16 vCPUs (AMD EPYC).", "r²SCAN+rVV10 single point (10 atoms, 384 k-points): 47 s on 4 vCPUs (AMD EPYC).", "Together these used 47 vCPU-minutes."]}}